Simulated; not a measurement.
{"formula": "PbI2", "space_group": "R-3m", "property": "large polarons", "method": {"name": "r²SCAN+rVV10, by Fröhlich's model and Feynman's solution of it, from the band masses, the Born charges and the vibrations at Γ, with the response to a field in r²SCAN", "program": "dft", "known_error": "In our tests on six simple semiconductors and halides, the electrons' coupling lay within 20% of the value that follows from measurements in five (listed by Devreese, arXiv:cond-mat/0004497) and was half of it in CuCl (whose measured phonon we took from memory), and holes, edges of d or f bands and compounds of Pb, Bi or Po weren't tested."}, "notes": ["Spin–orbit coupling is left out. Where an edge is made of the levels of Pb or I, other than s levels, it can change that carrier's mass severalfold, and the other values change with the mass.", "Masses are in electron masses, at the polar phonons' energy from each band edge, and α is the Fröhlich coupling. The model leaves out short-range forces, which can trap a carrier whatever its α.", "Here k is in the reciprocal vectors of the cell that is given.", "The remaining notes are on the crystal's structure and ground state.", "Without spin–orbit coupling, the gap in r²SCAN+rVV10 of a halide of Tl or Pb is typically about 10% too narrow.", "With spin–orbit coupling a gap in r²SCAN+rVV10 is usually too narrow, so it needn't be nearer the real one than the gap without."], "structure": {"cell": {"a": 4.561, "c": 21.282}, "sites": [["Pb", "3a", 0, 0, 0], ["I", "6c", 0, 0, 0.245]], "relaxed_in": "r²SCAN+rVV10", "starting_structure": "a measured one from the Crystallography Open Database"}, "values": {"electron_frohlich_coupling": 2.27, "electron_polaron_binding_meV": 30, "electron_polaron_mass_m_e": 0.65, "hole_frohlich_coupling": 3.68, "hole_polaron_binding_meV": 51, "hole_polaron_mass_m_e": 2.4, "mean_longitudinal_polar_phonon_meV": 13}, "ground_state": {"method": "r²SCAN+rVV10", "program": "dft", "energy_above_hull_meV_per_atom": 0, "magnetic_order": "none"}, "notes_on_the_results": {"notes": ["ε∞ is 5.50 and ε₀ is 15.8, and 1/ε∞ − 1/ε₀, as a mean over directions, is 0.111. The longitudinal polar modes that screen most lie between 10 and 15 meV.", "Electrons, at the zone-boundary point k = (0, 0, 1.5): the conductivity mass is 0.36, and α uses ⟨√m⟩² = 0.42. Summed over the polar modes, α is 2.27, and with a mean phonon of 13 meV the length √(ħ/2mω) is 26.5 Å. The polaron is bound by 30.1 meV, and its mass is 0.65. With the band's anisotropy, the coupling is taken to add to the polaron's mass as α = 2.83 would in a round band. By direction and band, the masses run from about 0.25 to 1.9 or more, so one mass stands for them only roughly.", "Holes, at the zone-boundary point k = (0, 0, 1.5): the conductivity mass is 0.95, and α uses ⟨√m⟩² = 1.0. Summed over the polar modes, α is 3.68, and with a mean phonon of 13 meV the length √(ħ/2mω) is 16.9 Å. The polaron is bound by 50.8 meV, and its mass is 2.4. Another valley at a point near k = (0.2, 0.2, 0), 0.12 eV further from the gap, is left out."]}, "run_times": {"this_property": ["r²SCAN+rVV10 finite-difference Γ-point phonons with their ground state (3 atoms, 108 k-points): 19 s on 4 vCPUs (AMD EPYC).", "r²SCAN DFPT permittivity and Born charges with their ground state (3 atoms, 108 k-points, further k-points of its own for the field's response): 24 s on 4 vCPUs (AMD EPYC).", "r²SCAN+rVV10 single point with band energies, 4 runs (3 atoms, 108 k-points): from 4 s (bands at 8 k-points) to 8 s (bands at 56 k-points) on 4 vCPUs (AMD EPYC), summing to 22 s.", "Together these used 4.3 vCPU-minutes."]}}